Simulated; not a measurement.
{"formula": "Ni2HfGe", "space_group": "P6_3/mmc", "property": "electric field gradients and quadrupole couplings", "method": {"name": "r²SCAN", "program": "our DFT code", "known_error": "In our tests on 74 crystals, 83 quadrupole couplings of various elements lay typically 10% from the measured ones, and within 25% four times in five, though small ones can be far off."}, "notes": ["The gradients are for atoms at rest. Vzz is the tensor's principal value of largest size. A coupling is the size of eQVzz/h, for the isotope's tabulated quadrupole moment Q (Stone, IAEA, INDC(NDS)-0833, 2021).", "Spin–orbit coupling is left out, which can move the gradients at and beside Hf. In our tests it moved some heavy elements' by next to nothing, and Bi's in Bi₂Se₃ by over half.", "The gradient at Ni is less sure than the known error says. In our repeats of gradients over 0.3 × 10²¹ V/m² that passed our other checks, our DFT code's and VASP's sizes differed by over a quarter at 17 of 48 sites of Ni and 12 of 44 of Ir, against 4% of all others."], "caution": "Some of these results are doubtful; see the notes after them.", "structure": {"cell": {"a": 4.013, "c": 8.029}, "sites": [["Ni", "4f", "1/3", "2/3", 0.5858], ["Hf", "2c", "1/3", "2/3", 0.25], ["Ge", "2a", 0, 0, 0]], "relaxed_in": "r²SCAN", "starting_structure": "a guess, made by putting other elements into a known structure and scaling its cell"}, "values": {"sites": {"Ni": {"Vzz_1e21_V_per_m2": -1.9, "asymmetry": 0.0, "isotope": "61Ni", "quadrupole_coupling_size_MHz": 7.45, "highest_NQR_line_MHz": 3.73}, "Hf": {"Vzz_1e21_V_per_m2": -10.5, "asymmetry": 0.0, "isotope": "177Hf", "quadrupole_coupling_size_MHz": 852, "highest_NQR_line_MHz": 183}, "Ge": {"Vzz_1e21_V_per_m2": 10.7, "asymmetry": 0.0, "Vzz_axis": "along c", "isotope": "73Ge", "quadrupole_coupling_size_MHz": 50.6, "highest_NQR_line_MHz": 8.44}}}, "ground_state": {"method": "r²SCAN", "program": "our DFT code", "energy_above_hull_meV_per_atom": 26, "magnetic_order": "none"}, "notes_on_the_results": {"notes": ["By Löwdin's projections, Ge's p orbital along the axis of Vzz holds 1.02 electrons, and the two across it 1.15 each on average. These counts move charge from anions to cations, so they compare only between sites with like neighbours, and to about 0.03 electron. In our tests an imbalance of under 0.2 electron followed the gradient poorly.", "At Ni and Hf, a coarser mesh of k-points may change the gradient by up to a quarter, or by 0.04 × 10²¹ V/m² where it is small."]}, "run_times": {"this_property": ["Our DFT code, r²SCAN single point with electric field gradients (8 atoms, 4,000 k-points): 21 s on 16 vCPUs (Intel Xeon).", "Our DFT code, r²SCAN single point with electric field gradients (8 atoms, 2,048 k-points): 61 s on 4 vCPUs (Intel Xeon).", "Our DFT code, r²SCAN single point (8 atoms, 864 k-points, spin-polarised): 3.2 min on 4 vCPUs (Intel Xeon).", "Together these used 22 vCPU-minutes."]}}